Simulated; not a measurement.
{"formula": "CuAs2O4", "space_group": "P4_2/mbc", "property": "relaxed structure and ground state", "method": {"name": "revPBE+D3", "program": "dft", "in_general": "The crystal is relaxed with density functional theory in a plane-wave PAW code, using revPBE+D3, with spin. That is revPBE, a GGA functional, with the D3(BJ) correction for dispersion forces. DFT starts from a learned potential's guess (PET-MAD or PET-OMat) where that lies near the starting structure, and from the starting structure too where the guess goes far. A few collinear magnetic orders are tried wherever a moment survives, and the relaxation keeps the starting symmetry unless such an order lowers it. All this is at 0 K, for perfectly ordered crystals, without zero-point energy, spin–orbit coupling or a Hubbard U."}, "caution": "Some of these results are doubtful; see the notes after them.", "values": {"volume_Å3_per_atom": 14.91, "density_g_per_cm3": 4.41, "formation_energy_eV_per_atom": -0.844, "band_gap_eV": 0.83, "least_direct_gap_eV": 1.07, "magnetic_order": "ferromagnetic", "net_spin_moment_μB_per_formula_unit": 1.0, "largest_atomic_spin_moment_μB": 0.63}, "structure": {"cell": {"a": 8.63, "c": 5.607}, "sites": [["Cu", "4d", 0, 0.5, 0.25], ["As", "8h", 0.1594, 0.2002, 0], ["O", "8g", 0.2006, 0.7006, 0.25], ["O", "8h", 0.1279, 0.4055, 0]], "relaxed_in": "revPBE+D3", "starting_structure": "a measured one from the Crystallography Open Database", "before_relaxation": {"space_group": "P4_2/mbc", "cell": {"a": 8.592, "c": 5.573}, "sites": [["Cu", "4d", 0, 0.5, 0.25], ["As", "8h", 0.1613, 0.2008, 0], ["O", "8g", 0.2034, 0.7034, 0.25], ["O", "8h", 0.1246, 0.4029, 0]]}}, "measured": ["Measured at an unlisted temperature: a = 8.592 Å and c = 5.573 Å (Pertlik, Mineralogy and Petrology, 1975; COD 9009582). The relaxed volume is 1.5% larger. In the measured cell, the relaxed fractional coordinates put every atom within 0.04 Å of its measured place."], "notes_on_the_results": {"notes": ["Relaxed CuAs₂O₄: space group P4_2/mbc, 28 atoms in the primitive cell, 14.91 Å³ per atom, 4.41 g/cm³", "Neighbours: Cu has 6 O (4 at 1.96 and 2 at 2.45 Å) [CuO₆ octahedron, uneven bonds, angles 84 to 96°]. As has 3 O (1 at 1.79 and 2 at 1.85 Å) [AsO₃ trigonal pyramid]. O1 has 2 As at 1.85 Å (125° apart) and 1 Cu at 2.45 Å. O2 has 1 As at 1.79 Å and 2 Cu at 1.96 Å. The shortest Cu–Cu distance is 2.80 Å.", "Formation energy: −0.844 eV per atom, from fcc Cu (space group Fm-3m), grey As (space group R-3m) and O₂ molecules.", "Magnetism: undecided, since the lowest states are too close to rank with confidence. One has opposed spins and no net moment, and the results here are for another, which is ferromagnetic, with a net moment of 1.00 μB per formula unit (μ₀M = 0.112 T). The moments within atomic spheres, whose radii are about 0.4 of each atom's shortest bond and so grow with it, are Cu 0.63, O2 0.15 μB.", "This is the lowest state found from 11 collinear starts. On the structure relaxed from parallel spins, rougher runs with fewer k-points give the states these energies in meV per Cu, by the share of Cu–Cu pairs that are opposed: parallel, 0; half at 2.80 Å and half at 6.10 Å, +1.9; half at 2.80 Å and none at 6.10 Å, +1.9; none at 2.80 Å and half at 6.10 Å, +2.0; all at 2.80 Å and all at 6.10 Å, +7.3. With each relaxed and with the full k-points, the best other state of short period lies 2.0 meV per Cu higher. An order that turns over less often, as with two layers up and two down, or unevenly, as with one spin in four, lies closer to parallel spins, at +0.8 meV per Cu with the full k-points, but isn't counted as the best other state. The gap depends on the order: in revPBE+D3 and on the same k-points, the other state, with opposed spins and no net moment, has a gap that is 0.15 eV wider. The list leaves out further states, from +2.0 up.", "Band gap (revPBE+D3): 0.83 eV, from the top of the valence bands at M in the majority spin to the bottom of the conduction bands at A in the other. The least direct gap within one spin is 1.07 eV, at a point near k = (0, 0, 0.33). Here k is in the reciprocal axes of the conventional cell."]}, "run_times": {"this_calculation": ["revPBE+D3 single point, 10 runs: from 16 s (28 atoms, 24 k-points, light settings) to 91 s (28 atoms, 24 k-points, spin-polarised, light settings) on 4 vCPUs (Intel Xeon), summing to 9.2 min.", "revPBE+D3 single point, 4 runs (spin-polarised): from 13 s (56 atoms, 16 k-points, light settings) to 47 s (28 atoms, 128 k-points) on 16 vCPUs (Intel Xeon), summing to 1.9 min.", "revPBE+D3 relaxation, 8 runs (spin-polarised): from 13 s (28 atoms, 128 k-points, 2 steps) to 99 s (56 atoms, 64 k-points, 4 steps) on 16 vCPUs, summing to 5.7 min.", "revPBE+D3 single point with band energies, 3 runs (28 atoms, 128 k-points, spin-polarised): from 17 s (bands at 6 k-points) to 65 s (bands at 60 k-points) on 16 vCPUs, summing to 1.7 min.", "s-dftd3, D3 dispersion energies at several volumes (28 atoms): 2 s on 4 vCPUs (AMD EPYC).", "Together these used 3.1 vCPU-hours."]}}